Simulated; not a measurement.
{"formula": "YNiSi", "space_group": "Pnma", "property": "surface energy and work function", "of": {"face": "(1 0 1)", "termination": "Y, with YNiSi at 0.14 Å beneath it as cut"}, "method": {"name": "r²SCAN on a slab", "program": "dft", "known_error": "In our r²SCAN tests, work functions were 0.2 eV too low on average and up to 0.7 (37 faces of 16 crystals), and five elements' mean surface energies within 21% of measurement; compounds' are untested."}, "notes": ["The slab has no spin, so any moment that Ni would take up at the face is left out.", "The surface stress is rough: in our test on one face of a metal, it went from 0.8 to 1.9 N/m with the mesh and the thickness.", "The cut breaks 14.6 Y–Ni (2.92 to 3.16 Å), 14.6 Y–Si (3.01 to 3.03 Å), 14.6 Y–Y (3.51 to 3.56 Å) and 4.9 Ni–Si (2.51 Å) bonds per nm², for the two new faces together.", "The slab is bare and stoichiometric. A learned potential (PET-OMat) chose its cut and starting positions, from which r²SCAN relaxed it. A reconstruction may have been missed, and no other thickness was tried.", "The remaining notes are on the crystal's structure and ground state.", "A real form can lie above another if it is made at high pressure or temperature. DFT can also misrank two forms, as r²SCAN puts rutile above anatase, and hcp Co above bcc."], "values": {"surface_energy_J_per_m2": 1.14, "work_function_eV": 2.79, "tensile_surface_stress_averaged_over_directions_N_per_m": 1.5, "outer_atoms_move_out_from_slab_middle_A": {"Y": -0.03}}, "structure": {"cell": {"a": 6.876, "b": 4.141, "c": 7.149}, "sites": [["Y", "4c", 0.0088, 0.25, 0.2021], ["Ni", "4c", 0.3147, 0.25, 0.9191], ["Si", "4c", 0.1918, 0.25, 0.5881]], "relaxed_in": "r²SCAN", "starting_structure": "a calculated one from the Materials Project", "slab": {"atoms": 36, "thickness_A": 14.9, "surface_cell": {"a": 4.14, "b": 9.92, "gamma": 90.0}}}, "ground_state": {"method": "r²SCAN", "program": "dft", "energy_above_hull_meV_per_atom": 9, "magnetic_order": "none"}, "notes_on_the_results": {"notes": ["The remaining notes are on the crystal's structure and ground state.", "The crystal lies 9 meV per atom above another structure of this formula, one built by analogy with a form of CeNiSi, in space group I4_1md."]}, "run_times": {"this_property": ["The learned potential PET-OMat, first guess at the structure, which DFT may not use (12 atoms): 13 s on 4 vCPUs (AMD EPYC).", "The learned potential PET-OMat, screening and relaxations of candidate slabs, 3 runs (at most 112 atoms): from 47 s (1 face) to 4.1 min (14 faces) on 16 vCPUs (AMD EPYC), summing to 5.7 min.", "r²SCAN relaxation in a fixed cell, 3 runs (cell with vacuum): from 31 s (24 atoms, 54 k-points, 5 steps) to 74 s (24 atoms, 54 k-points, 8 steps) on 16 vCPUs (AMD EPYC), summing to 2.5 min.", "r²SCAN single point, 6 runs: from 16 s (12 atoms, 1,120 k-points) to 67 s (24 atoms, 112 k-points, cell with vacuum) on 16 vCPUs (AMD EPYC), summing to 3.2 min.", "Together these used 3.1 vCPU-hours.", "These runs were for 3 cuts of its faces together."]}}